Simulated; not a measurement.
{"formula": "La3GeSi", "space_group": "Pmmn", "property": "magnetic moments under pressure", "method": {"name": "r²SCAN, from cells of slightly less and more volume with the shape and atoms relaxed, at 0 K", "program": "dft", "known_error": "In our tests of r²SCAN on three strongly magnetic metals, the net moment's fall with pressure was within 12% of the measured one in two of them, but three times too small in YFe₂, and in 29 crystals whose d ln m/d ln V was 1 or more, another meta-GGA found no magnetic order in half, and typically differed by a factor of two in the rest."}, "caution": "The crystal's structure or ground state is in some doubt; see the notes after the results.", "structure": {"origin_choice": 2, "cell": {"a": 4.59, "b": 9.253, "c": 6.714}, "sites": [["La", "2a", 0.25, 0.25, 0.2512], ["La", "4e", 0.25, 0.0463, 0.7555], ["Ge", "2b", 0.25, 0.75, 0.4369], ["Si", "2b", 0.25, 0.75, 0.0569]], "relaxed_in": "r²SCAN", "starting_structure": "a calculated one from the Alexandria database"}, "values": {"log_moment_slope_with_log_volume": -3.14, "hydrostatic_bulk_modulus_GPa": 43.3}, "ground_state": {"method": "r²SCAN", "program": "dft", "energy_above_hull_meV_per_atom": 89, "magnetic_order": "ferromagnetic", "kind_of_order_is_decided_in_this_method": false}, "notes_on_the_results": {"notes": ["With 2% less and more volume (steps of 0.02 in ln V), and the shape and atoms relaxed, in the same magnetic order, the pressure changes by +0.92 and −0.82 GPa, which is a bulk modulus of 43.3 GPa. Each 1% of volume changes a by 0.02%, b by 0.81% and c by 0.17%.", "The integral of the spin density's size, which is 0.21 μB per atom, changes by +7.76% when squeezed and by −4.80% when stretched, so d ln m/d ln V is −3.14. The net moment changes by +0.065 and −0.039 μB per formula unit.", "The remaining notes are on the crystal's structure and ground state.", "The magnetic order is undecided, since the lowest states are too close to rank with confidence. DFT often gives a metal weak moments that the real one lacks, so this one's may not be real."]}, "run_times": {"this_property": ["r²SCAN relaxation in a fixed cell, 6 runs (10 atoms, 320 k-points, spin-polarised): from 81 s (4 steps) to 2.2 min (3 steps) on 16 vCPUs (Intel Xeon), summing to 11 min."]}}